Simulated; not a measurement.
{"formula": "LaPtZn4", "space_group": "Pmma", "property": "Bader charges", "method": {"name": "r²SCAN, with Bader's analysis of the density", "program": "our DFT code", "known_error": "In our tests on over 100 crystals, our DFT code's and VASP's mean charges of an element differed by 0.01 e in the median, and by about 0.3 e at most, in perchlorates, where our DFT code's match a calculation with all the electrons."}, "notes": ["Sites are numbered by element in the order of the structure's list, and are given only where an element's atoms differ by 0.05 e or more.", "A Bader charge is not an oxidation state: in a salt it's usually smaller, and in an alloy it also counts how the atoms share the space.", "Our own script averages the atoms' charges, and gives any maximum of the density on a bond between two like atoms of a non-metal or metalloid to those atoms.", "Electrons between the atoms, as in an electride, count as an atom's unless the density has a maximum there.", "The values leave out spin–orbit coupling."], "structure": {"cell": {"a": 7.457, "b": 4.259, "c": 7.142}, "sites": [["La", "2e", 0.25, 0, 0.3781], ["Pt", "2e", 0.25, 0, 0.7825], ["Zn", "2a", 0, 0, 0], ["Zn", "2f", 0.25, 0.5, 0.0353], ["Zn", "4j", 0.0609, 0.5, 0.6986]], "relaxed_in": "r²SCAN", "starting_structure": "a calculated one from the Alexandria database"}, "values": {"mean_charges_e": {"La": 1.44, "Pt": -1.39, "Zn": -0.01}, "charges_of_unlike_sites_e": {"Zn1": 0.2, "Zn2": -0.07, "Zn3": -0.09}, "mean_basin_volumes_Å3": {"La": 22.9, "Pt": 23.2, "Zn": 16.8}}, "ground_state": {"method": "r²SCAN", "program": "our DFT code", "energy_above_hull_meV_per_atom": 89, "magnetic_order": "none"}, "run_times": {"this_property": ["Our DFT code, r²SCAN single point with Bader charges (12 atoms, 400 k-points): 31 s on 16 vCPUs (Intel Xeon)."]}}